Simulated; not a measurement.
{"material": "amorphous SiO₂/largely crystalline HfO₂ with an oxide layer of 50% Nb and 50% Zr", "family": "dipole layers between amorphous silica and largely crystalline hafnia", "design": {"dopant": "Nb", "codopant": "Zr", "share": 50}, "added_cations_1e14_per_cm2": {"Nb": 3.63, "Zr": 3.63}, "method": "Learned potentials made this structure. NEP89 quenched the two films, and PET-MAD relaxed them, and then, with every mass set to 25 u, melted the middle of the stack at 5000 K, held it at 3200 K for 4.5 ps, cooled it to 1400 K in 9 ps and then to 100 K, and relaxed it. r²SCAN at 500 eV (PAW, Γ point, dipole correction) then relaxed it for up to 12 steps, towards 0.12 eV/Å. Atoms tagged 0 stayed where the potentials put them, and those tagged 2 moved as one body. The undoped stacks' and crystalline oxides' values were calculated beforehand in the DFT code, with the same PAW files. A threshold shift is the vacuum step of a blank, which is the same stack with a layer of HfO₂, less this stack's.", "check_against_measurements": "This method missed its check: for six elements, differences between mean shifts were 0.32 V off, where 0.25 was allowed and predicting no change gives 0.44. That supports a large change's direction, and not its size. The other quantities are unchecked. No measured shift was compared for Nb. No measured shift was compared for Zr.", "limits": "There is no silicon channel, gate metal or fixed charge, and the layer was put at the interface by hand. The potentials have no explicit long-range electrostatics. PET-MAD's energies favour large dipoles more than r²SCAN's do, so it probably exaggerates differences between layers. The slab's free faces can set its gap. The melt's height is fixed by an assumed volume for each oxide, which the added thickness mostly repeats.", "note": "This is one small glass. Its step scatters from glass to glass by 0.6 to 1.2 V, depending on the layer, so only the mean of many is a prediction. A state's shares are as the DFT code divides it among the atoms, and another division would give other shares.", "zero_of_the_shifts": "The blank only adds HfO₂ to HfO₂, which should shift nothing, yet its vacuum step lies 0.26 ± 0.05 V from that of the stack with no layer, for an unknown cause. So the zero of these shifts is unsure by about that much, and those from the blank were mostly more negative than the measured ones. This layer's mean shift is negative from the blank and positive from the stack with no layer, so the calculation doesn't show which way it moves a threshold.", "threshold_shift_of_all_cells_V": {"mean": -0.132, "standard_error": 0.067, "cells": 126, "mean_from_the_stack_with_no_layer": 0.133}, "r2SCAN": {"vacuum_step_hafnia_less_silica_eV": -0.375, "slab_gap_eV": 2.971, "highest_filled_state_shares": {"Si": 0.0, "O": 0.94, "Hf": 0.06, "Zr": 0.0, "Nb": 0.0}, "lowest_empty_state_shares": {"Si": 0.0, "O": 0.32, "Hf": 0.02, "Zr": 0.02, "Nb": 0.64}, "threshold_shift_V": -1.043, "largest_force_left_eV_per_angstrom": 0.116, "dopants": {"Nb": {"effective_coordination_number": 4.92, "oxygen_bond_angstrom": 1.929, "share_of_its_oxygens_on_Si": 0.18, "share_of_its_oxygens_on_Hf": 0.53}, "Zr": {"effective_coordination_number": 5.14, "oxygen_bond_angstrom": 2.094, "share_of_its_oxygens_on_Si": 0.3, "share_of_its_oxygens_on_Hf": 0.5}}, "Si_O_Si_bridges": 44, "oxygens_on_one_Si": 8, "O_O_bonds": 0}, "structure_from_the_learned_potentials": {"cell_angstrom": [10.5, 10.5, 29.0], "elements": "Si O O Si Si Si Si O O Si Si O Si O O O O O O Si O O Si O O O O Si O Si O Si O O O O O O Si O O O Si O Si O Si Si O Si O Si Si O O Si O O O O O O O Si O Si O O O O O O O O O Hf Hf Hf O O O Hf O Hf O Hf O Hf Hf Hf O O O Hf O O Hf Hf O O Hf Hf O O O Hf O O Hf O O Hf O O O O O Hf Hf O O Hf O O Hf O O Hf Hf O O O O O O O O O O O Hf O O O O O O Zr Zr O O O O O O O Zr Nb O Nb Zr Nb Nb O O O O O O O", "tags": "00011000001101010111011001100101111101110100111110001101111001001010101012121222221222212211211211212121112211121121212211221222211121121121112211111111111111111111111111", "positions_angstrom": [[0.76, 0.581, 5.7], [4.452, 4.374, 7.866], [8.65, 3.185, 6.589], [1.105, 1.459, 14.715], [9.167, 3.509, 10.135], [4.683, 7.5, 6.399], [5.706, 1.906, 5.792], [0.191, 9.733, 6.406], [2.17, 0.05, 5.047], [8.631, 1.666, 6.0], [6.828, 7.05, 10.632], [3.517, 7.524, 10.565], [9.533, 9.768, 7.549], [8.224, 5.262, 13.67], [4.379, 6.017, 5.786], [10.368, 8.455, 11.014], [1.183, 1.844, 6.625], [4.135, 9.801, 11.643], [9.114, 4.573, 11.357], [6.256, 2.14, 10.477], [5.341, 3.475, 5.528], [5.275, 9.89, 9.172], [4.855, 4.654, 11.423], [3.704, 10.429, 7.302], [3.813, 7.754, 7.755], [4.33, 7.647, 13.101], [1.131, 0.244, 10.92], [9.352, 4.511, 7.193], [2.787, 3.875, 5.889], [0.25, 8.23, 12.582], [4.206, 8.718, 5.409], [8.996, 5.826, 12.379], [10.092, 10.062, 9.002], [8.083, 6.904, 11.604], [10.334, 6.652, 12.829], [5.861, 3.342, 11.535], [7.197, 1.58, 5.25], [6.308, 8.514, 11.063], [3.149, 4.489, 8.898], [5.755, 5.873, 10.894], [8.646, 0.603, 7.242], [3.64, 4.314, 10.43], [1.56, 3.396, 6.836], [2.054, 3.38, 8.382], [2.882, 7.487, 9.058], [2.259, 4.985, 19.792], [0.643, 9.466, 10.036], [3.407, 8.365, 11.97], [1.751, 8.656, 9.15], [7.62, 7.162, 7.548], [9.89, 1.242, 5.007], [4.726, 0.668, 8.332], [5.532, 9.888, 10.789], [1.839, 2.733, 15.422], [8.622, 8.436, 7.545], [0.195, 1.366, 11.675], [7.186, 6.906, 9.073], [4.866, 1.819, 9.601], [1.903, 0.135, 15.129], [9.582, 4.357, 8.789], [0.354, 4.46, 6.557], [9.211, 0.875, 12.113], [4.675, 0.869, 5.073], [4.265, 4.461, 6.242], [10.394, 2.525, 10.566], [3.661, 10.243, 5.677], [2.404, 5.945, 8.829], [8.454, 5.859, 6.964], [1.901, 8.406, 12.569], [5.608, 1.663, 7.409], [7.712, 2.702, 9.923], [6.298, 7.531, 6.661], [2.086, 2.864, 18.303], [6.552, 1.314, 23.991], [7.615, 8.398, 19.393], [5.114, 1.313, 22.465], [7.784, 6.182, 15.885], [10.369, 4.808, 22.461], [6.226, 10.062, 22.178], [8.997, 4.807, 23.929], [3.7, 6.568, 21.986], [10.364, 1.312, 22.462], [4.772, 1.312, 20.25], [5.111, 8.314, 22.471], [3.698, 10.066, 21.983], [7.699, 10.061, 23.563], [8.958, 3.053, 21.978], [3.516, 6.695, 19.949], [7.702, 6.561, 23.563], [7.702, 3.058, 23.561], [4.11, 4.619, 15.637], [9.936, 8.247, 20.378], [3.74, 8.318, 23.943], [8.573, 2.907, 19.879], [7.638, 1.188, 19.924], [8.952, 6.563, 21.979], [3.508, 10.012, 19.749], [0.808, 1.189, 18.746], [1.3, 8.313, 23.99], [10.118, 4.796, 20.284], [2.449, 6.563, 23.568], [8.778, 10.051, 19.858], [6.235, 3.061, 22.17], [6.708, 8.18, 16.358], [7.422, 6.239, 17.953], [3.585, 2.861, 19.919], [0.985, 3.06, 22.17], [6.558, 4.809, 23.991], [5.781, 8.402, 14.616], [4.18, 1.738, 16.397], [10.052, 1.39, 15.334], [2.451, 3.06, 23.564], [9.854, 10.43, 18.277], [2.438, 8.282, 19.795], [0.978, 6.562, 22.177], [4.957, 8.302, 20.296], [0.976, 10.064, 22.177], [8.885, 6.613, 19.767], [2.447, 10.064, 23.567], [8.992, 8.313, 23.934], [4.84, 6.436, 18.391], [5.981, 8.088, 18.27], [3.742, 1.313, 23.939], [3.707, 3.059, 21.982], [6.155, 4.738, 18.722], [6.227, 6.564, 22.18], [1.305, 4.81, 23.99], [10.363, 8.313, 22.463], [5.118, 4.81, 22.466], [7.583, 4.851, 20.149], [2.259, 10.465, 18.032], [1.525, 8.058, 16.557], [8.948, 10.063, 21.976], [4.857, 4.703, 20.378], [4.026, 7.579, 15.659], [6.552, 8.312, 23.993], [9.307, 7.33, 15.552], [5.394, 2.256, 14.025], [1.3, 1.316, 23.992], [10.13, 1.375, 20.395], [2.882, 9.45, 16.417], [10.322, 6.242, 18.237], [3.746, 4.812, 23.935], [8.992, 1.308, 23.936], [6.866, 4.191, 15.856], [2.272, 1.2, 20.191], [6.145, 6.38, 14.555], [0.504, 6.498, 16.081], [8.766, 0.395, 13.947], [9.388, 4.755, 16.154], [4.535, 9.448, 17.947], [7.172, 1.206, 16.301], [10.002, 9.27, 13.562], [4.521, 4.864, 12.987], [6.431, 0.684, 11.203], [1.742, 4.993, 17.034], [8.539, 2.95, 16.337], [0.791, 4.604, 18.67], [0.961, 1.728, 13.087], [3.778, 6.125, 14.493], [6.612, 3.938, 13.919], [3.187, 3.34, 16.657], [5.622, 1.032, 15.338], [4.493, 3.568, 18.167], [7.492, 3.277, 18.137], [6.905, 10.072, 14.118], [10.072, 2.959, 18.289], [8.034, 2.529, 14.195], [4.548, 9.932, 15.141], [1.986, 6.096, 14.526]]}, "structure_after_r2SCAN": {"cell_angstrom": [10.5, 10.5, 29.0], "elements": "Si O O Si Si Si Si O O Si Si O Si O O O O O O Si O O Si O O O O Si O Si O Si O O O O O O Si O O O Si O Si O Si Si O Si O Si Si O O Si O O O O O O O Si O Si O O O O O O O O O Hf Hf Hf O O O Hf O Hf O Hf O Hf Hf Hf O O O Hf O O Hf Hf O O Hf Hf O O O Hf O O Hf O O Hf O O O O O Hf Hf O O Hf O O Hf O O Hf Hf O O O O O O O O O O O Hf O O O O O O Zr Zr O O O O O O O Zr Nb O Nb Zr Nb Nb O O O O O O O", "tags": "00011000001101010111011001100101111101110100111110001101111001001010101012121222221222212211211211212121112211121121212211221222211121121121112211111111111111111111111111", "positions_angstrom": [[0.76, 0.581, 5.7], [4.452, 4.374, 7.866], [8.65, 3.185, 6.589], [1.103, 1.011, 14.625], [9.199, 3.379, 10.071], [4.683, 7.5, 6.399], [5.706, 1.906, 5.792], [0.191, 9.733, 6.406], [2.17, 0.05, 5.047], [8.631, 1.666, 6.0], [6.834, 6.932, 10.627], [3.507, 7.462, 10.508], [9.533, 9.768, 7.549], [8.315, 4.927, 13.665], [4.379, 6.017, 5.786], [10.404, 8.275, 10.939], [1.183, 1.844, 6.625], [4.179, 9.617, 11.723], [9.069, 4.412, 11.29], [6.32, 2.025, 10.419], [5.341, 3.475, 5.528], [5.213, 9.867, 9.189], [4.902, 4.515, 11.34], [3.704, 10.429, 7.302], [3.813, 7.754, 7.755], [4.321, 7.302, 13.027], [1.187, 0.092, 10.852], [9.352, 4.511, 7.193], [2.787, 3.875, 5.889], [0.266, 7.992, 12.508], [4.206, 8.718, 5.409], [8.983, 5.6, 12.372], [10.066, 10.012, 9.014], [7.992, 6.707, 11.709], [10.353, 6.414, 12.707], [5.983, 3.266, 11.441], [7.197, 1.58, 5.25], [6.345, 8.416, 11.0], [3.152, 4.468, 8.887], [5.71, 5.785, 10.8], [8.646, 0.603, 7.242], [3.645, 4.209, 10.393], [1.56, 3.396, 6.836], [2.054, 3.38, 8.382], [2.865, 7.44, 9.022], [2.318, 4.288, 19.696], [0.635, 9.34, 9.988], [3.429, 8.167, 11.981], [1.71, 8.568, 9.046], [7.62, 7.162, 7.548], [9.89, 1.242, 5.007], [4.726, 0.668, 8.332], [5.524, 9.777, 10.798], [1.847, 2.262, 15.353], [8.622, 8.436, 7.545], [0.199, 1.174, 11.603], [7.248, 6.839, 9.076], [4.889, 1.793, 9.593], [1.904, -0.323, 15.009], [9.582, 4.357, 8.789], [0.354, 4.46, 6.557], [9.23, 0.602, 11.968], [4.675, 0.869, 5.073], [4.265, 4.461, 6.242], [10.417, 2.389, 10.531], [3.661, 10.243, 5.677], [2.394, 5.903, 8.788], [8.454, 5.859, 6.964], [1.912, 8.188, 12.554], [5.608, 1.663, 7.409], [7.774, 2.533, 9.816], [6.298, 7.531, 6.661], [2.13, 2.241, 18.165], [6.611, 0.594, 23.837], [7.67, 7.757, 19.274], [5.173, 0.593, 22.311], [7.849, 5.717, 15.79], [10.428, 4.089, 22.307], [6.285, 9.342, 22.024], [9.056, 4.087, 23.775], [3.759, 5.849, 21.831], [10.423, 0.593, 22.308], [4.828, 0.61, 20.083], [5.17, 7.594, 22.316], [3.757, 9.346, 21.828], [7.758, 9.342, 23.409], [9.017, 2.333, 21.823], [3.574, 5.993, 19.796], [7.761, 5.841, 23.409], [7.761, 2.338, 23.407], [4.154, 4.119, 15.476], [10.001, 7.549, 20.224], [3.8, 7.598, 23.789], [8.618, 2.209, 19.725], [7.7, 0.491, 19.746], [9.011, 5.843, 21.824], [3.546, 9.333, 19.606], [0.854, 0.542, 18.585], [1.359, 7.594, 23.836], [10.18, 4.083, 20.134], [2.508, 5.843, 23.413], [8.869, 9.369, 19.702], [6.294, 2.341, 22.016], [6.766, 7.612, 16.242], [7.493, 5.641, 17.869], [3.654, 2.16, 19.772], [1.044, 2.341, 22.016], [6.616, 4.089, 23.836], [5.852, 7.918, 14.498], [4.198, 1.228, 16.16], [10.047, 0.949, 15.224], [2.51, 2.341, 23.41], [9.96, 9.731, 18.118], [2.507, 7.581, 19.628], [1.037, 5.843, 22.023], [5.018, 7.599, 20.137], [1.035, 9.344, 22.022], [8.925, 5.955, 19.627], [2.506, 9.344, 23.413], [9.052, 7.593, 23.779], [4.897, 5.77, 18.23], [6.013, 7.453, 18.174], [3.801, 0.594, 23.785], [3.766, 2.34, 21.827], [6.229, 4.086, 18.56], [6.286, 5.844, 22.025], [1.364, 4.09, 23.836], [10.422, 7.594, 22.309], [5.177, 4.09, 22.312], [7.64, 4.15, 19.999], [2.347, 9.865, 17.9], [1.626, 7.547, 16.437], [9.007, 9.344, 21.822], [4.931, 3.994, 20.213], [4.104, 7.103, 15.566], [6.612, 7.592, 23.839], [9.402, 6.839, 15.499], [5.444, 1.879, 13.811], [1.359, 0.596, 23.837], [10.189, 0.691, 20.232], [2.955, 8.959, 16.255], [10.41, 5.608, 18.16], [3.805, 4.092, 23.781], [9.051, 0.588, 23.782], [6.901, 3.754, 15.795], [2.314, 0.532, 20.051], [6.184, 5.882, 14.408], [0.568, 5.994, 16.07], [8.705, 0.085, 13.794], [9.458, 4.248, 16.076], [4.596, 8.83, 17.81], [7.238, 0.71, 15.952], [9.977, 8.996, 13.485], [4.504, 4.572, 12.884], [6.433, 0.582, 11.178], [1.864, 4.459, 16.971], [8.602, 2.47, 16.196], [0.851, 3.934, 18.566], [0.959, 1.435, 13.033], [3.765, 5.673, 14.413], [6.613, 3.602, 13.847], [3.227, 2.851, 16.539], [5.627, 0.585, 15.08], [4.546, 2.926, 18.007], [7.539, 2.601, 17.979], [6.898, 9.609, 13.893], [10.122, 2.315, 18.118], [8.088, 2.223, 14.023], [4.604, 9.441, 14.974], [1.978, 5.618, 14.438]]}, "run_times": ["melt and quench of 2 cells with the learned potential PET-MAD, 64 runs (170 atoms): 2,002 to 7,638 s each on 4 vCPUs (AMD EPYC, Intel Xeon).", "r²SCAN relaxation, 128 runs (170 atoms): 120 to 1,322 s each on 16 vCPUs (AMD EPYC, Intel Xeon).", "HSE06 single point, 4 runs (170 atoms): 693 to 792 s each on 16 vCPUs (AMD EPYC)."]}